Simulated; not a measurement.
{"formula": "AgAlSe2", "space_group": "I-42d", "property": "band gap under pressure", "method": {"name": "r²SCAN, from cells of slightly less and more volume with the shape and atoms relaxed, at 0 K", "program": "dft", "known_error": "In our tests of r²SCAN on nine mostly stiff crystals without moments, the gap's dE/d ln V was on average 1.0 eV from the measured one and its dE/dP 7 meV per GPa, though a soft crystal's error per GPa can be many times that."}, "notes": ["The remaining notes are on the crystal's structure and ground state.", "r²SCAN puts Cu's and Ag's filled d levels too high, so such a compound's gap is typically 0.6 to 1.1 eV too narrow, and can close."], "structure": {"cell": {"a": 6.001, "c": 10.935}, "sites": [["Ag", "4a", 0, 0, 0], ["Al", "4b", 0, 0, 0.5], ["Se", "8d", 0.2875, 0.25, 0.125]], "relaxed_in": "r²SCAN", "starting_structure": "a measured one from the Crystallography Open Database"}, "values": {"gap_slope_with_pressure_meV_per_GPa": 52.9, "gap_slope_with_log_volume_eV": -3.12, "least_direct_gap_slope_with_log_volume_eV": -3.12, "hydrostatic_bulk_modulus_GPa": 59.1}, "ground_state": {"method": "r²SCAN", "program": "dft", "energy_above_hull_meV_per_atom": 0, "band_gap_eV": 1.79, "magnetic_order": "none"}, "notes_on_the_results": {"notes": ["With 2% less and more volume (steps of 0.02 in ln V), and the shape and atoms relaxed, the pressure changes by +1.24 and −1.13 GPa, which is a bulk modulus of 59.1 GPa. Each 1% of volume changes a by 0.29% and c by 0.43%.", "The r²SCAN gap changes by +64 meV when squeezed and by −61 meV when stretched, so dE/d ln V is −3.12 eV and dE/dP is 52.9 meV per GPa.", "The gap stays direct, so the least direct gap has nearly the same slope."]}, "run_times": {"this_property": ["r²SCAN relaxation in a fixed cell, 7 runs (8 atoms, 200 k-points): from 14 s (1 step) to 18 s (2 steps) on 4 vCPUs (AMD EPYC), summing to 1.9 min.", "r²SCAN single point with band energies, 3 runs (8 atoms, 75 k-points, bands at 37 k-points): 8 to 11 s each on 4 vCPUs (AMD EPYC), summing to 29 s.", "Together these used 9.5 vCPU-minutes."]}}